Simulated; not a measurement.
{"formula": "Ta2PtTe6", "space_group": "C2/m", "property": "optical response and colour of a metal", "method": {"name": "r²SCAN+rVV10", "program": "dft", "known_error": "In our tests on 21 metals, its reflectance near 633 nm missed the measured one by 4 percentage points in the median, but by 19 to 28 in copper, TiN and AuAl₂, and in an earlier test by 38 in VN."}, "notes": ["The spectrum is that of independent particles, without local fields or spin–orbit coupling. The free electrons' damping isn't calculated, but taken as 0.1 eV. The transitions between bands are smeared by 0.1 eV, and their lifetimes, which would smooth peaks and dips, are left out.", "A reflectance is a flat surface's at normal incidence, and the colour is that of its mirror reflection in daylight. They and ε are means over polarisations. The film is free-standing and has that mean ε, and the sunlight is AM1.5G. The sphere is far smaller than the wavelength, and a value for a range is a mean over photon energy. The dip is the lowest clear local minimum from 390 to 750 nm, and its place is only rough.", "Local fields would change ε most for light polarised perpendicular to its layers.", "The lowest plasmon is taken as the first energy at which ε₁ rises through zero with an ε₂ under 2, or under 5 if that zero is sharp. The strongest peak of energy loss can lie far higher. Over 8 eV ε₁ often grazes zero, so the plasmon can be many eV wide, and another zero could have counted. Its energy hasn't been tested against measurement."], "values": {"unscreened_plasma_energy_of_free_electrons_eV": 1.95, "least_unscreened_plasma_energy_over_polarisations_eV": 0.55, "polarisation_of_plasmon_and_onset": "in the direction in which the crystal conducts best", "lowest_plasmon_eV": 18.22, "interband_onset_eV": null, "reflectance_percent": {"450 nm": 39, "550 nm": 39, "633 nm": 42, "650 nm": 42}, "permittivity_at_633_nm": {"ε1": 10, "ε2": 11}, "dip_in_reflectance": {"wavelength_nm": 400, "reflectance_percent": 38}, "interband_ε2": {"0.5 eV": 6.1, "0.75 eV": 7.4, "1 eV": 10, "1.25 eV": 14, "1.5 eV": 11, "2 eV": 11, "3 eV": 12, "5 eV": 10}, "colour_CIELAB": {"L*": 69, "a*": 1, "b*": 1, "C*": 2}, "sunlight_absorbed_by_an_opaque_piece_percent": 59, "daylight_through_a_10_nm_film_percent": 35, "width_of_hyperbolic_range_eV": 0.11, "absorption_of_a_small_sphere_in_water_um2_per_um3": {"400 to 700 nm": 11, "700 to 1350 nm": 3.6}, "mean_interband_ε2_from_800_to_2500_nm": 10}, "structure": {"cell": {"a": 13.714, "b": 3.589, "c": 11.301, "beta": 117.19}, "sites": [["Pt", "2a", 0, 0, 0], ["Ta", "4i", 0.3261, 0, 0.7137], ["Te", "4i", 0.0009, 0, 0.2333], ["Te", "4i", 0.2146, 0, 0.1233], ["Te", "4i", 0.3375, 0, 0.4595]], "relaxed_in": "r²SCAN+rVV10", "starting_structure": "a calculated one from the Open Quantum Materials Database"}, "ground_state": {"method": "r²SCAN+rVV10", "program": "dft", "energy_above_hull_meV_per_atom": 47, "magnetic_order": "none"}, "notes_on_the_results": {"notes": ["The free electrons' plasma energy is 1.95 eV (3.0 along b, 1.5 at 41° from c and 0.5 at 13° from a). The plasmon is given for light polarised in the direction in which the crystal conducts best. That polarisation's ε₁ first rises through zero at 0.54 eV, but with an ε₂ of 15 that is too damped to count as a plasmon. The lowest zero that is sharp, or has little loss, is the plasmon at 18.22 eV.", "Up to 8 eV, the mean ε₂ of the transitions between bands has local peaks of 15 at 1.2 eV and 14 at 4.0 eV. For light polarised in the direction in which the crystal conducts best, the ε₂ of the transitions between bands is already over 1 at 0.3 eV, the lowest energy that is looked at, so no onset is given. A clear window, in which it stays under 1 just above the plasmon, is looked for only where the plasmon lies under 5 eV.", "At 633 nm, depending on the polarisation, the reflectance runs from 38 to 44%, a contrast of 7 points by the unrounded values.", "The absorption of a small sphere of it in water has no strong, clear peak between 0.5 and 5 eV, but rises to 46 μm² per μm³ by 5 eV. The sphere's plasmon needs ε₁ near −3.5 and a small ε₂.", "From 0.3 eV, the lowest energy that is looked at, to 0.41 eV the crystal is hyperbolic: ε₁ is negative for one polarisation and positive for another, and in both larger in size than ε₂. The loss matters least at 0.30 eV, where ε is −60 + 38i along b and 12 + 5.3i at 16° from a. Its upper end is set by the negative ε₁, and just beyond it ε is −19 + 20i along b."]}, "run_times": {"this_property": ["r²SCAN+rVV10 single point with independent-particle optics (9 atoms, 288 k-points, 154 bands, k·p interpolation between the k-points): 53 s on 16 vCPUs (AMD EPYC)."]}}